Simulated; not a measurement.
{"formula": "LaIrPt", "space_group": "P-6m2", "property": "relaxed structure and formation energy", "method": {"name": "r²SCAN", "program": "our DFT code", "known_error": "On alloys and other crystals with few anions or none in our tests, it missed measured formation enthalpies by 0.05 eV per atom and volumes by 1.5% on average. Its competing phases and elements may have used any of our builds. Put on one zero, their energies agreed within 0.13 meV per atom in nine of ten, but about one magnetic run in fifty ended in another state."}, "notes": ["A learned potential took the relaxation's first steps, and DFT finished it. No distortion of lower symmetry was looked for, except any that an order of spins or orbitals brings, so the crystal may be unstable against one.", "The values with spin–orbit coupling rest on a further run, with no atom moved. All the others leave it out. In our tests on six compounds, our DFT code and VASP differed by 0.01 eV per atom on average in the coupling's effect on the formation energy.", "The hull is built from a list of measured and predicted phases of these elements, in the same method. Most of those were relaxed by a learned potential and then loosely by DFT, which in a few left the potential's cell as it was.", "In our tests the cohesive energies of 22 transition metals missed by 0.4 eV per atom on average, and a compound carries its elements' errors in proportion.", "The states at the Fermi level are averaged over about 0.1 eV.", "The formation energy is relative to double hcp La, fcc Ir and fcc Pt."], "values": {"formation_energy_eV_per_atom": -0.895, "energy_above_hull_meV_per_atom": 79, "cohesive_energy_eV_per_atom": 6.47, "band_gap_eV": 0.0, "states_at_fermi_level_per_eV_per_atom": 0.25, "unenhanced_sommerfeld_coefficient_mJ_per_K2_per_mol_of_atoms": 0.58, "density_g_per_cm3": 12.91, "volume_Å3_per_atom": 22.55, "magnetic_order": "none", "formation_energy_with_spin_orbit_eV_per_atom": -0.874, "band_gap_with_spin_orbit_eV": 0.0, "states_at_fermi_level_with_spin_orbit_per_eV_per_atom": 0.23, "dimensions_of_bonding": 3, "is_polar": false, "nearest_neighbours_Å": {"Ir–Pt": 2.52, "La–Ir": 3.25}, "neighbours": {"La": "6 Ir at 3.25 Å and 6 Pt at 3.25 Å", "Ir": "3 Pt at 2.52 Å and 6 La at 3.25 Å", "Pt": "3 Ir at 2.52 Å and 6 La at 3.25 Å"}, "lowest_mixture_of_other_formulas": [{"formula": "LaIr2", "space_group": "Fd-3m", "share_of_atoms": 0.5, "formation_energy_eV_per_atom": -0.781, "structure_is_from": "the Materials Project"}, {"formula": "La7Pt16", "space_group": "I-42m", "share_of_atoms": 0.383, "formation_energy_eV_per_atom": -1.148, "structure_is_by_analogy": true}, {"formula": "La3Pt4", "space_group": "R-3", "share_of_atoms": 0.117, "formation_energy_eV_per_atom": -1.23, "structure_is_from": "the Materials Project"}], "energy_above_that_mixture_meV_per_atom": 79}, "structure": {"cell": {"a": 4.368, "c": 4.094}, "sites": [["La", "1a", 0, 0, 0], ["Ir", "1d", "1/3", "2/3", 0.5], ["Pt", "1f", "2/3", "1/3", 0.5]], "relaxed_in": "r²SCAN", "before_relaxation": {"source": "a calculated one from the Alexandria database", "space_group": "P-6m2", "cell": {"a": 4.395, "c": 4.084}, "sites": [["La", "1a", 0, 0, 0], ["Ir", "1d", "1/3", "2/3", 0.5], ["Pt", "1f", "2/3", "1/3", 0.5]]}}, "notes_on_the_results": {"notes": ["Another structure of this formula, one from Alexandria in space group Imma, lies 62 meV per atom below the crystal. That structure has a formation energy of −0.957 eV per atom and 19.4 Å³ per atom, and is listed with 6 atoms in its primitive cell. On its own mesh of k-points, that structure's gap is zero in r²SCAN.", "No lower state came from starting with parallel spins.", "It has no gap, as the valence and conduction bands overlap, by at least 0.40 eV.", "With spin–orbit coupling it has no gap, as the valence and conduction bands overlap by at least 0.38 eV. Without it there is none, as they overlap by at least 0.40 eV. The two overlaps come from different k-points, so a change in them needn't all be the coupling's."]}, "run_times": {"relaxation_and_ground_state": ["The learned potential PET-MAD, first guess at the structure, which DFT may not use (3 atoms): 9 s on 4 vCPUs (AMD EPYC).", "Our DFT code, r²SCAN single point, 4 runs (3 atoms): from 3 s (576 k-points, light settings) to 5 s (162 k-points, spin-polarised) on 4 vCPUs (AMD EPYC), summing to 16 s.", "Our DFT code, r²SCAN relaxation (3 atoms, 9×9×9 k-mesh, 5 steps): 5 s on 4 vCPUs (AMD EPYC).", "Our DFT code, r²SCAN relaxation (3 atoms, 3,600 k-points, 3 steps): 5 s on 16 vCPUs (AMD EPYC).", "Our DFT code, r²SCAN single point with band energies, 4 runs (3 atoms, 810 k-points): from 4 s (bands at 29 k-points) to 11 s (bands at 754 k-points) on 4 vCPUs (AMD EPYC), summing to 25 s.", "Our DFT code, r²SCAN single point with density of states (3 atoms, 2,366 k-points): 8 s on 4 vCPUs (AMD EPYC).", "Our DFT code, r²SCAN+SOC single point with density of states (3 atoms, 2,366 k-points): 9 s on 16 vCPUs (AMD EPYC).", "Our DFT code, r²SCAN+SOC single point with band energies (3 atoms, 2,366 k-points, bands at 12 k-points): 8 s on 16 vCPUs (AMD EPYC).", "Together these used 10 vCPU-minutes."]}}